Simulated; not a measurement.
{"property": "binding energies and charge levels of a defect pair", "host": "SiGe, ordered as zinc blende (the real alloy is random)", "formula": "SiGe", "space_group": "F-43m", "defect": "Sn on a site of Ge next to Sn on a site of Ge", "symbol": "Sn_Ge–Sn_Ge", "method": "The defects' values and the gaps are calculated by DFT, and not measured. The main ones are the hybrid HSE06's, with r²SCAN's beside them where those were obtained. The program is the DFT code, a plane-wave PAW code, at 420 eV, with one mean-value k-point in each supercell. In every functional the cell is held at r²SCAN's lattice, and the host's sites and the distances between them are r²SCAN's. At each charge r²SCAN relaxed many starts in the small cell (sites, bonds made or broken, spins and random moves), and the best of those in the main cell. HSE06 then relaxed the best few at the charges that might be stable, with further starts where a carrier might settle on one atom. In the main cell the lowest states' energies add r²SCAN's change from that k-point to a 2×2×2 mesh. Charged cells have Kumagai and Oba's correction (Phys. Rev. B 89, 195205), by our own code, with the static permittivity. Band edges are the perfect crystal's in the same functional, a hybrid's from a coarse mesh plus r²SCAN's change to a fine one, and they aren't shifted to the measured gap. As a check of the size, r²SCAN's lowest structures were relaxed again in the large cell. There is no spin–orbit coupling, dispersion term or vibrational energy. Each run's spin is collinear and fixed. Open shells with no net spin were tried only on dangling bonds in a covalent crystal, or where some moments had turned over by themselves. Holes on separate anions were mostly tried only with parallel spins, so their net spin is undecided.", "known_error": "Against 60 measured levels of pairs, most of them in Si and none a deep one in an oxide, this method's HSE06 missed by 0.09 eV on average and by at most 0.42, so close levels or spins may be in the wrong order, and 14 of the 60 came out metastable or at or beyond a band's edge. Against 18 measured binding energies HSE06 missed by 0.21 eV on average and by at most 0.74, nearly always binding too strongly. Other functionals' values weren't checked against measurements. Levels in wide-gap oxides and nitrides are probably less sure, since they move with the share of exact exchange. The large cell moved about 95% of r²SCAN's levels and bindings by 0.09 eV or less, though it tends to move a layered host's further. Searching 61 defects again, with three times the random moves, found a lower state in HSE06 for 5 of them, by 0.2 to 0.5 eV, and at 7 of 183 stable charges.", "definitions": "The two parts are nearest neighbours of their kinds of site, and an interstitial lies beside its partner or on an atom beside it. A binding energy is the separate parts' energy less the pair's, so it's positive where they attract. At a fixed charge the parts share it in the cheapest way that their counted states allow, which may leave a hole (h⁺) or an electron (e⁻) to the crystal. At a given Fermi level each has its own stable charge, and electrons come and go at that level. A neutral defect is the lowest of its neutral state and its charged ones with their carriers given to the crystal, at the band's edge or self-trapped. Each charge has the lowest sites, shape and spin that were found for it, so a level may join states on unlike sites. Levels are thermodynamic. Stable charges, structures and unlabelled values are HSE06's. A level at or just beyond an edge is of a localised state, and may lie inside the real gap, above all where HSE06's is too narrow. Another functional's values are for the same charges, from its own valence band, and may lie outside its own gap. They're left out where no such state was obtained in it, or its lowest isn't counted. A state isn't counted if a carrier has over 30% of its weight spread on the far half of the atoms, so shallow, hydrogen-like levels are missing, and such a donor or acceptor shows as charged across the gap. Nor is one in which the host breaks down at an extreme charge, by joining its anions with more holes than the parts bring or by further atoms leaving their sites, though most that have a milder charge's shape do count, as do most pairs with v_O at +2. Such states weren't searched in full. A state's energy is its cell's less the perfect cell's, with its electrons exchanged at the valence band's top and no reservoir for its atoms. Its nearest atoms are in Å from its middle. An atom's moment is the spin in its share of the cell, which can be a neighbour's dangling bond's. A small v is a vacancy.", "notes_with_values_in_HSE06_unless_they_name_another_method": ["Some of these results are doubtful; see the notes after them."], "band_gap_eV": {"HSE06": 1.1, "r2SCAN": 0.77}, "binding_energies": {"at_fixed_charge": [{"reaction": "Sn_Ge(0) + Sn_Ge(0) → Sn_Ge–Sn_Ge(0)", "binding_eV": {"HSE06": -0.02, "r2SCAN": -0.02, "r2SCAN_in_the_large_cell": -0.02}}], "by_fermi_level_in_HSE06": [{"fermi_level": "the valence band's top", "reaction": "Sn_Ge(0) + Sn_Ge(0) → Sn_Ge–Sn_Ge(0)", "binding_eV": {"HSE06": -0.02}}, {"fermi_level": "mid-gap", "reaction": "Sn_Ge(0) + Sn_Ge(0) → Sn_Ge–Sn_Ge(0)", "binding_eV": {"HSE06": -0.02}}, {"fermi_level": "the conduction band's bottom", "reaction": "Sn_Ge(0) + Sn_Ge(0) → Sn_Ge–Sn_Ge(0)", "binding_eV": {"HSE06": -0.02}}], "between_neutral_defects_in_HSE06": {"binding_eV": {"HSE06": -0.02}, "with_their_carriers_in_the_crystal": []}, "further_apart_in_r2SCAN": {"charge": 0, "about": "Some pairings beyond nearest neighbours, on the nearest pair's kinds of site, each relaxed once at its spin, with no search. A negative energy means that it's bound more strongly.", "pairings": [{"sites_apart_Å": 5.55, "energy_above_the_nearest_pair_eV": {"r2SCAN": -0.02}}]}}, "stable_charges_in_HSE06": [0], "charge_transition_levels": [], "parts_alone": {"Sn_Ge": {"stable_charges_in_HSE06": [0], "charge_transition_levels": []}}, "states": [{"method": "HSE06, with r²SCAN's change to the finer mesh in its energy", "charge": 0, "stable_for_fermi_levels_eV": [0.0, 1.1], "net_spin_μB": 0, "structure": "One Sn lies on a 4-fold site of Ge, with 4 Si at 2.53 to 2.54 Å. One Sn lies on a 4-fold site of Ge, with 4 Si at 2.53 to 2.54 Å. Those two atoms are 3.99 Å apart.", "energy_eV": {"HSE06": -3463.938}, "of_which_Kumagai_Oba_correction_eV": 0, "nearest_atoms": ["Sn -1.41 -1.41 0.00", "Sn 1.41 1.41 0.00", "Si 0.00 0.00 1.55", "Si -2.87 -2.87 1.47", "Si 2.87 2.87 1.47", "Si 0.08 -2.85 -1.46", "Si 2.85 -0.08 -1.46", "Si -0.08 2.85 -1.46", "Si -2.85 0.08 -1.46"]}], "search": {"charges_tried": [-2, -1, 0, 1, 2], "r2SCAN_relaxations_in_the_small_cell": 121, "r2SCAN_relaxations_in_the_main_cell": 6, "HSE06_relaxations": 1}, "host_crystal": {"lattice": "relaxed in r²SCAN", "primitive_cell_Å": ["2.7725 -2.7725 0.0000", "-2.7725 0.0000 -2.7724", "2.7725 2.7725 0.0000"], "atoms_Å": ["Ge 2.7725 2.7725 0.0000", "Si 1.3863 -1.3863 -1.3862"], "static_permittivity_in_r2SCAN_xx_yy_zz": [13.0, 13.0, 13.0], "supercells": {"small": {"atoms": 64, "nearest_image_Å": 11.1}, "main": {"atoms": 216, "nearest_image_Å": 16.6, "matrix": [[3, 6, 3], [3, 0, 3], [3, 0, -3]], "k_point": [0.23, -0.23, -0.25]}, "large": {"atoms": 512, "nearest_image_Å": 22.2}}}, "notes_on_the_results": {"notes_with_values_in_HSE06_unless_they_name_another_method": ["Sn_Ge–Sn_Ge(0) is metastable: in r²SCAN the same atoms are 0.23 eV lower as another defect, which isn't counted and wasn't itself searched. There: One Si lies on a 4-fold site of Ge, with 4 Si at 2.35 to 2.37 Å. One Sn lies on a 4-fold site of Si, with 4 Ge at 2.57 to 2.58 Å. One Sn lies on a 4-fold site of Ge, with 4 Si at 2.54 Å.", "Sn_Ge(0) is metastable: in r²SCAN the same atoms are 0.19 eV lower as another defect, which isn't counted and wasn't itself searched. There: One Si lies on a 4-fold site of Ge, with 3 Si at 2.35 Å and 1 Sn at 2.54 Å. One Sn lies on a 4-fold site of Si, with 1 Si at 2.54 Å and 3 Ge at 2.58 Å. Those two atoms are 2.54 Å apart."]}, "run_times": ["search of many r²SCAN relaxations, four at a time, in the small cell, 6 runs (64 atoms): 415 to 908 s each on 16 vCPUs (AMD EPYC).", "r²SCAN relaxation, in the main cell, 8 runs: 5 to 7 s each on one H100.", "HSE06 band edges, in the primitive cell (2 atoms): 12 s on 32 vCPUs (AMD EPYC).", "r²SCAN band edges, in the primitive cell, 2 runs (2 atoms): 7 to 19 s each on 32 vCPUs (AMD EPYC).", "HSE06 relaxation, in the main cell, 2 runs: 10 to 12 s each on one H100.", "r²SCAN single point, in the main cell on 2×2×2 k-points, 4 runs: 7 s each on one H100.", "r²SCAN single point, in the main cell: 4 s on one H100.", "r²SCAN relaxation, in the large cell, 2 runs: 13 s each on one H100."]}